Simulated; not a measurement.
{"formula": "TaV2Pt", "space_group": "P4_2/mmc", "property": "plasma frequency and Fermi velocity", "method": {"name": "r²SCAN", "program": "The DFT code and BoltzTraP2 26.3.1", "known_error": "In our tests on 28 metals, its plasma frequencies missed the measured ones by 13% in the median and were mostly too high, most of all in the magnets Fe and FeSn, at 1.7 and 2.6 times the measured."}, "notes": ["BoltzTraP2 interpolated the bands from 285 irreducible k-points. The sums over the Fermi surface are at 300 K, without spin–orbit coupling, averaged over magnetic domains. The plasma frequency is Drude's, unscreened. All electrons are taken to have one mean free path λ, which isn't calculated. Correlations that make electrons heavier are left out.", "These are the figures of the magnetic order that is given, and can change much with that order.", "The remaining notes are on the crystal's structure and ground state.", "r²SCAN can give a metal moments that are too large, or that the real one lacks, and can choose the wrong order."], "structure": {"cell": {"a": 4.901, "c": 5.068}, "sites": [["Ta", "2e", 0, 0, 0.25], ["V", "4k", 0.248, 0.5, 0.5], ["Pt", "2c", 0, 0.5, 0]], "relaxed_in": "r²SCAN", "starting_structure": "a calculated one from the Open Quantum Materials Database"}, "values": {"plasma_frequency_eV": 2.49, "rms_fermi_velocity_1e5_m_per_s": 2.1, "resistivity_times_mean_free_path_1e-16_ohm_m2": 18.2, "lowest_plasma_frequency_eV": 2.43, "highest_plasma_frequency_eV": 2.61, "resistivity_times_mean_free_path_along_best_axis_1e-16_ohm_m2": 16.3, "resistivity_times_mean_free_path_along_worst_axis_1e-16_ohm_m2": 19.2}, "ground_state": {"method": "r²SCAN", "program": "dft", "energy_above_hull_meV_per_atom": 38, "magnetic_order": "antiferromagnetic"}, "notes_on_the_results": {"notes": ["The plasma frequency is 2.43 eV in the ab plane and 2.61 along c, with a root mean square of 2.49. On their own k-mesh, these sums have 0.82 states per eV and atom at the Fermi level.", "The resistivity times λ is 19.2 × 10⁻¹⁶ Ω m² in the ab plane and 16.3 along c, with a harmonic mean of 18.2."]}, "run_times": {"this_property": ["r²SCAN single point with band energies, 3 runs (8 atoms, 700 k-points, spin-polarised): from 21 s (bands at 111 k-points) to 71 s (bands at 320 k-points) on 16 vCPUs, summing to 2.5 min.", "BoltzTraP2, band interpolation and Boltzmann transport, 2 runs (8 atoms, 12 bands): 6 s (111 irreducible k-points) and 8 s (285 irreducible k-points) on 4 vCPUs (Intel Xeon).", "Together these used 41 vCPU-minutes."]}}